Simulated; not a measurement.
{"formula": "Co2HfGe", "space_group": "Fm-3m", "property": "plasma frequency and Fermi velocity", "method": {"name": "r²SCAN", "program": "The DFT code and BoltzTraP2 26.3.1", "known_error": "In our tests on 28 metals, its plasma frequencies missed the measured ones by 13% in the median and were mostly too high, most of all in the magnets Fe and FeSn, at 1.7 and 2.6 times the measured."}, "notes": ["BoltzTraP2 interpolated the bands from 145 irreducible k-points. The sums over the Fermi surface are at 300 K, without spin–orbit coupling. The plasma frequency is Drude's, unscreened. All electrons are taken to have one mean free path λ, which isn't calculated. Correlations that make electrons heavier are left out.", "These are the figures of the magnetic order that is given, and can change much with that order.", "The remaining notes are on the crystal's structure and ground state.", "r²SCAN puts the magnetic metals Cr, Fe and Co too low in energy beside many of their compounds, so one that has been made can seem unstable, most of all where that element is among its competing phases.", "r²SCAN can give a metal moments that are too large, or that the real one lacks, and can choose the wrong order."], "structure": {"cell": {"a": 5.997}, "sites": [["Co", "8c", 0.25, 0.25, 0.25], ["Hf", "4a", 0, 0, 0], ["Ge", "4b", 0.5, 0.5, 0.5]], "relaxed_in": "r²SCAN", "starting_structure": "a calculated one from the Alexandria database"}, "values": {"plasma_frequency_eV": 3.23, "rms_fermi_velocity_1e5_m_per_s": 5.72, "resistivity_times_mean_free_path_1e-16_ohm_m2": 27.4, "spin_polarisation_of_current_percent": 100}, "ground_state": {"method": "r²SCAN", "program": "dft", "energy_above_hull_meV_per_atom": 40, "magnetic_order": "ferromagnetic"}, "notes_on_the_results": {"notes": ["The mean plasma frequency is 3.23 eV for the majority spin and 0.00 eV for the minority spin, which add in squares. In these sums the two spins have 0.16 and 0.00 states per eV and atom. With one relaxation time, the current's spin polarisation is 100%, in favour of the majority spin."]}, "run_times": {"this_property": ["r²SCAN single point with band energies, 3 runs (4 atoms, 16×16×16 k-mesh, spin-polarised): from 15 s (bands at 56 k-points) to 25 s (bands at 320 k-points) on 4 vCPUs (AMD EPYC), summing to 56 s.", "BoltzTraP2, band interpolation and Boltzmann transport, 2 runs (4 atoms, 6 bands): 8 s (145 irreducible k-points) and 12 s (56 irreducible k-points) on 4 vCPUs (AMD EPYC).", "Together these used 5.1 vCPU-minutes."]}}